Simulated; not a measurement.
{"formula": "In2Mo3O12", "space_group": "Pbcn", "property": "vacancy", "of": {"defect": "O vacancy", "site": ["O", "8d", 0.2363, 0.3264, 0.4879], "charge": 0}, "method": {"name": "r²SCAN supercell, relaxed in a fixed cell", "program": "dft", "known_error": "In 25 pure metals the vacancy's energy was 0.3 eV from the measured one on average and up to 1.1 eV off, and O's in twelve oxides 0.8 eV and up to 1.9; no alloy or metallic compound was checked, and of magnetic compounds only two oxides, whose O vacancies were 0.3 and 0.9 eV too high."}, "notes": ["It is in a supercell of 136 atoms that repeats every 13.7 Å.", "In the compound the chemical potential of O is at most its element's, and wherever it is lower, the vacancy costs less by as much.", "Only the neutral defect was calculated, though in a crystal with a gap a charged one may cost less.", "An element's sites are numbered in the order in which the structure lists them.", "The remaining notes are on the crystal's structure and ground state.", "In a wide-gap oxide of Ti, V, Nb, Ta, Mo or W, the gap in r²SCAN is typically 0 to 15% below the measured edge of absorption, by our tests."], "values": {"formation_energy_with_its_atom_put_in_its_element_eV": 4.5, "the_same_with_no_atom_moved_eV": 5.24, "element_as": "O₂ molecules", "change_of_net_moment_muB": 0.0}, "structure": {"cell": {"a": 13.344, "b": 9.674, "c": 9.767}, "sites": [["In", "8d", 0.1193, 0.2492, 0.0373], ["Mo", "4c", 0, 0.9751, 0.25], ["Mo", "8d", 0.1456, 0.3998, 0.3789], ["O", "8d", 0.028, 0.3271, 0.4162], ["O", "8d", 0.0564, 0.1285, 0.8763], ["O", "8d", 0.0926, 0.0811, 0.1754], ["O", "8d", 0.141, 0.4198, 0.9033], ["O", "8d", 0.1755, 0.3666, 0.206], ["O", "8d", 0.2363, 0.3264, 0.4879]], "relaxed_in": "r²SCAN", "starting_structure": "a calculated one from the Materials Cloud three-dimensional crystals database, as copied in the data set Massive Atomic Diversity"}, "ground_state": {"method": "r²SCAN", "program": "dft", "energy_above_hull_meV_per_atom": 0, "magnetic_order": "none"}, "notes_on_the_results": {"notes": ["Of the sites that DFT relaxed, the cheapest is O6.", "Relaxing moves the nearest atom, Mo, by 0.35 Å inwards. The only distance that shortens by 0.4 Å or more, to under 3.6 Å, is In–Mo, from 3.78 to 3.02 Å. One further O atom moves by 0.6 Å.", "The crystal's gap in r²SCAN is 4.44 eV, and the vacancy leaves 2.0 electrons in it, about 1.4 eV above the valence band, and 4.0 empty states in it, about 4.1 eV above the valence band.", "A learned potential (PET-OMat) gave DFT its first guesses. It also pushed the atoms around this vacancy to look for other minima, and the lowest that it reached in that way led DFT to the same energy as another starting structure. From the undistorted crystal, DFT reached the same energy. Also relaxed: O4, 0.02 eV higher (its largest move is In's 0.51 Å, its shortest new contact is In–Mo at 3.04 Å and its highest filled level lies about 1.4 eV above the valence band); O3, 0.03 eV higher (its largest move is O's 0.56 Å, its shortest new contact is In–Mo at 3.07 Å and its highest filled level lies about 1.5 eV above the valence band); O1 from its first guess, 0.03 eV higher (its largest move is O's 0.67 Å, its shortest new contact is In–Mo at 3.04 Å and its highest filled level lies about 1.5 eV above the valence band); O2, 0.09 eV higher; O5, 0.11 eV higher; O1 from a pushed guess, 0.74 eV higher."]}, "run_times": {"this_property": ["The learned potential PET-OMat, relaxations of a supercell with a vacancy (135 atoms, 6 defect positions): 7.7 min on 16 vCPUs (Intel Xeon).", "r²SCAN relaxation in a fixed cell, 17 runs (4 k-points): from 73 s (136 atoms, 6 steps) to 3.8 min (135 atoms, 13 steps) on 16 vCPUs (AMD EPYC), summing to 35 min.", "r²SCAN single point, 47 runs: from 16 s (68 atoms, 8 k-points) to 2.5 min (135 atoms, 4 k-points, spin-polarised) on 16 vCPUs (AMD EPYC), summing to 70 min.", "Together these used 30 vCPU-hours.", "Its runs, timed or not, include those on the perfect crystal, but not any shared ones behind its element's energy."]}}